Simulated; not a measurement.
{"formula": "As", "space_group": "R-3m", "property": "the elastic constants, and the bulk, shear and Young's moduli", "method": {"name": "small strains, starting from the crystal as relaxed in r²SCAN+D4", "program": "our DFT code", "run_in": "r²SCAN+D4", "as_run": ["Our DFT code strained the relaxed crystal, in r²SCAN+D4."], "by_quantity": ["bulk modulus: r²SCAN+D4, Hill's mean"], "in_general": "The cell is strained slightly along each independent direction, its atoms are relaxed, and the elastic constants are read from the stresses, in the ground state's own method and magnetic order. The moduli are Hill's means for a dense polycrystal at 0 K. They say how a perfect crystal gives at first, and nothing of when it yields or breaks. Our DFT code, VASP or ABINIT gives the forces and stresses, and our own scripts fit the constants to them. Outside our DFT code they also relax the atoms, and they correct VASP's stress for its cutoff."}, "notes": ["Our DFT code strained the relaxed crystal, in r²SCAN+D4."], "caution": "Some of these results are doubtful; see the notes after them.", "values": {"bulk_modulus_in_GPa": 40, "shear_modulus_in_GPa": 26, "Young's_modulus_in_GPa": 64}, "structure": {"cell": {"a": 3.751, "c": 10.863}, "sites": [["As", "6c", 0, 0, 0.2253]], "relaxed_in": "r²SCAN+D4", "starting_structure": "a measured one from the Crystallography Open Database"}, "notes_on_the_results": {"notes": ["Elastic constants in GPa (atoms relaxed under strains of about 2%, x along a and y in the plane of a and b): C₁₁ = 136, C₁₂ = 47.2, C₁₃ = 31.6, C₃₃ = 23.3, C₄₄ = 36.2, C₁₄ = −23.5.", "A polycrystal, by Hill's mean: bulk modulus 39.6 GPa, shear modulus 26.0 GPa, Young's modulus 64.1 GPa, Poisson's ratio 0.23. The crystal is so anisotropic that the mean is only a rough guide, since Reuss's and Voigt's bounds put the bulk modulus between 22.0 and 57.3 GPa and the shear modulus between 16.4 and 35.6 GPa.", "A scan of these strained cells with the program dftd4 found no sharp step in D4."]}, "run_times": {"this_calculation": ["Our DFT code, r²SCAN+D4 relaxation in a fixed cell for the elastic constants, 5 runs (2 atoms, 22×22×22 k-mesh): from 11 s (3 steps) to 63 s (4 steps) on 16 vCPUs (AMD EPYC), summing to 3.0 min.", "dftd4, D4 dispersion coefficients under strain (2 atoms): 1 s on 4 vCPUs (AMD EPYC).", "Together these used 49 vCPU-minutes."]}}